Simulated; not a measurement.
{"formula": "TiMn2Ga3", "space_group": "Cmmm", "property": "magnetic moments under pressure", "method": {"name": "r²SCAN, from cells of slightly less and more volume with the shape and atoms relaxed, at 0 K", "program": "dft", "known_error": "In our tests of r²SCAN on three strongly magnetic metals, the net moment's fall with pressure was within 12% of the measured one in two of them, but three times too small in YFe₂, and in 29 crystals whose d ln m/d ln V was 1 or more, another meta-GGA found no magnetic order in half, and typically differed by a factor of two in the rest."}, "notes": ["r²SCAN can give V, Cr or Mn moments that are too large, or that the real metal lacks, and may then make it far too soft. In one test, on ten metals in which a third or more of the atoms were of those elements and had at least 1 μB, three bulk moduli were 24 to 43% below the measured ones, and the rest within 18%.", "The remaining notes are on the crystal's structure and ground state.", "r²SCAN can give a metal moments that are too large, or that the real one lacks, and can choose the wrong order.", "r²SCAN's large moments on Mn made several metals' volumes over 5% too large in our tests."], "caution": "The crystal's structure or ground state is in some doubt; see the notes after the results.", "values": {"log_moment_slope_with_log_volume": 0.8, "hydrostatic_bulk_modulus_GPa": 99.4}, "structure": {"cell": {"a": 3.934, "b": 11.953, "c": 3.757}, "sites": [["Ti", "2a", 0, 0, 0], ["Mn", "4i", 0, 0.3303, 0], ["Ga", "2c", 0.5, 0, 0.5], ["Ga", "4j", 0, 0.1706, 0.5]], "relaxed_in": "r²SCAN", "starting_structure": "a calculated one from the Alexandria database"}, "ground_state": {"method": "r²SCAN", "program": "dft", "energy_above_hull_meV_per_atom": 17, "magnetic_order": "antiferromagnetic"}, "notes_on_the_results": {"notes": ["With 2% less and more volume (steps of 0.02 in ln V), and the shape and atoms relaxed, in the same magnetic order, the pressure changes by +2.08 and −1.90 GPa, which is a bulk modulus of 99.4 GPa. Each 1% of volume changes a by 0.33%, b by 0.39% and c by 0.28%.", "The integral of the spin density's size, which is 1.45 μB per atom, changes by −1.61% when squeezed and by +1.58% when stretched, so d ln m/d ln V is 0.80.", "The remaining notes are on the crystal's structure and ground state.", "Against the structure on which the magnetic orders were first compared, the lowest one's relaxation strains the crystal by up to 3.2%."]}, "run_times": {"this_property": ["r²SCAN relaxation in a fixed cell, 6 runs (12 atoms, 540 k-points, spin-polarised): from 13 s (2 steps) to 36 s (3 steps) on 16 vCPUs, summing to 2.1 min."]}}